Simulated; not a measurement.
{"formula": "KSn2Br5", "space_group": "I4/mcm", "property": "phonon spectrum", "method": {"name": "harmonic phonons by finite displacements in r²SCAN+rVV10", "program": "The DFT code for the forces and phonopy 4.13 for the interpolation, with our own scripts for the force constants and sums", "known_error": "In our tests of r²SCAN on insulators without moments, the highest optical frequency at Γ, without any longitudinal shift, was typically 1.3% from the measured one (91 crystals) and the entropy at 298 K 1.2% (62), with nine in ten within about 6 and 4%, but one soft polar mode was 30% too low."}, "notes": ["The force constants are from frozen waves at 4 distinct wavevectors, on a superlattice that is at least 16 Å across.", "The LO–TO splitting is from Born charges and ε∞ found by perturbation theory with r²SCAN.", "The optical frequencies at Γ are without the shift of the longitudinal modes.", "The sums over the modes are given whether or not the crystal survives to each temperature, and leave out anharmonicity and thermal expansion.", "An instability between the calculated wavevectors could be missed, as could a weak one to a uniform strain.", "The Debye temperature is that of a Debye spectrum with the same mean frequency, and can lie far from the usual one, which rests on the sound waves.", "The dispersion's lines are in the reciprocal axes of the conventional cell, and run from Γ up to the wave that doubles the primitive cell. A point with * is interpolated, which is least sure for the lowest branches, and can make a real mode imaginary. At ζ = 0 the longitudinal modes have their shift for that direction.", "Wavevectors q are in the reciprocal axes of the conventional cell.", "The values leave out spin–orbit coupling.", "The remaining notes are on the crystal's structure and ground state.", "The gap of a halide in r²SCAN+rVV10 is typically 25 to 35% too narrow, by our tests."], "caution": "Some of these results are doubtful; see the notes after them.", "values": {"has_imaginary_modes": null, "highest_frequency_cm-1": 188, "optical_frequencies_at_gamma_cm-1": [17, 17, 37, 38, 44, 44, 48, 49, 49, 53, 56, 59, 65, 65, 71, 73, 73, 74, 77, 77, 78, 78, 86, 86, 86, 88, 89, 90, 92, 94, 94, 100, 100, 105, 117, 124, 124, 131, 143, 143, 148, 151, 151, 164, 178], "highest_longitudinal_frequency_at_gamma_cm-1": 187, "frequencies_at_zone_boundary_cm-1": {"q = (1/2, 1/2, 0)": [7, 10, 31, 32, 37, 38, 41, 42, 44, 44, 47, 52, 56, 57, 59, 60, 63, 67, 68, 71, 72, 76, 78, 80, 82, 84, 88, 90, 90, 92, 92, 96, 96, 100, 106, 109, 118, 119, 121, 125, 135, 143, 145, 147, 150, 159, 167, 179], "q = (0, 0, 1)": [12, 12, 26, 26, 32, 38, 42, 46, 46, 48, 53, 53, 54, 57, 57, 65, 65, 69, 71, 71, 73, 75, 78, 78, 79, 80, 80, 80, 92, 92, 94, 94, 95, 103, 103, 108, 109, 115, 125, 125, 128, 136, 136, 147, 153, 153, 180, 188], "q = (1/2, 0, 1/2)": [26, 26, 34, 34, 41, 41, 44, 44, 50, 50, 52, 52, 55, 55, 60, 60, 63, 63, 70, 70, 73, 73, 79, 79, 81, 81, 87, 87, 91, 91, 93, 93, 99, 99, 107, 107, 115, 115, 126, 126, 134, 134, 147, 147, 159, 159, 175, 175]}, "dispersion_cm-1": {"(ζ, 0, 0)": {"ζ = 0": [0, 0, 0, 17, 37, 38, 44, 44, 48, 48, 49, 53, 57, 59, 65, 65, 70, 71, 73, 74, 77, 77, 77, 78, 78, 86, 86, 87, 89, 90, 92, 93, 93, 100, 100, 105, 117, 117, 124, 131, 132, 143, 143, 148, 151, 164, 176, 178], "ζ = 1/2*": [26, 27, 30, 36, 41, 42, 43, 44, 49, 50, 50, 52, 53, 53, 62, 62, 63, 64, 71, 71, 73, 73, 76, 81, 82, 84, 85, 87, 88, 91, 93, 94, 101, 102, 107, 107, 114, 116, 124, 131, 131, 135, 147, 150, 151, 167, 170, 177], "ζ = 1": [12, 12, 26, 26, 32, 38, 42, 46, 46, 48, 53, 53, 54, 57, 57, 65, 65, 69, 71, 71, 73, 75, 78, 78, 79, 80, 80, 80, 92, 92, 94, 94, 95, 103, 103, 108, 109, 115, 125, 125, 128, 136, 136, 147, 153, 153, 180, 188]}, "(ζ, ζ, 0)": {"ζ = 0": [0, 0, 0, 17, 37, 38, 44, 44, 48, 48, 49, 53, 57, 59, 65, 65, 70, 71, 73, 74, 77, 77, 77, 78, 78, 86, 86, 87, 89, 90, 92, 93, 93, 100, 100, 105, 117, 117, 124, 131, 132, 143, 143, 148, 151, 164, 176, 178], "ζ = 1/4*": [18, 19, 25, 31, 33, 35, 41, 42, 46, 48, 50, 53, 54, 57, 58, 64, 65, 66, 72, 73, 74, 76, 78, 79, 84, 85, 86, 88, 89, 90, 91, 92, 96, 103, 106, 107, 111, 122, 124, 130, 131, 143, 149, 149, 152, 157, 172, 179], "ζ = 1/2": [7, 10, 31, 32, 37, 38, 41, 42, 44, 44, 47, 52, 56, 57, 59, 60, 63, 67, 68, 71, 72, 76, 78, 80, 82, 84, 88, 90, 90, 92, 92, 96, 96, 100, 106, 109, 118, 119, 121, 125, 135, 143, 145, 147, 150, 159, 167, 179]}, "(0, 0, ζ)": {"ζ = 0": [0, 0, 0, 17, 17, 37, 38, 44, 44, 48, 49, 49, 53, 57, 59, 65, 65, 73, 73, 73, 74, 77, 77, 78, 78, 86, 86, 87, 88, 90, 92, 93, 93, 100, 100, 105, 111, 117, 124, 124, 131, 143, 143, 148, 151, 151, 178, 187], "ζ = 1/2*": [13, 13, 17, 17, 25, 34, 41, 44, 44, 48, 52, 52, 55, 57, 62, 62, 63, 68, 68, 73, 73, 77, 78, 79, 79, 82, 87, 87, 90, 90, 93, 93, 93, 102, 102, 106, 110, 116, 124, 124, 129, 140, 140, 148, 152, 152, 179, 188], "ζ = 1": [12, 12, 26, 26, 32, 38, 42, 46, 46, 48, 53, 53, 54, 57, 57, 65, 65, 69, 71, 71, 73, 75, 78, 78, 79, 80, 80, 80, 92, 92, 94, 94, 95, 103, 103, 108, 109, 115, 125, 125, 128, 136, 136, 147, 153, 153, 180, 188]}}, "density_of_states": {"bin_width_cm-1": 10, "percent_of_modes": [0, 2, 4, 6, 9, 9, 9, 10, 11, 9, 6, 4, 5, 4, 5, 3, 1, 4, 0]}, "mean_frequency_cm-1": 85, "mean_frequency_by_element_cm-1": {"K": 86, "Sn": 77, "Br": 88}, "debye_temperature_of_the_mean_frequency_K": 164, "widest_gap_cm-1": 0, "zero_point_energy_meV_per_atom": 15.9, "vibrational_free_energy_meV_per_atom": {"50 K": 14, "100 K": 4, "200 K": -31, "298 K": -77, "600 K": -265, "1000 K": -575}, "vibrational_entropy_J_per_K_mol_atoms": {"50 K": 11.6, "100 K": 24.8, "200 K": 40.7, "298 K": 50.5, "600 K": 67.7, "1000 K": 80.4}, "isochoric_heat_capacity_J_per_K_mol_atoms": {"50 K": 15.6, "100 K": 21.7, "200 K": 24.0, "298 K": 24.5, "600 K": 24.8, "1000 K": 24.9}, "isochoric_specific_heat_at_298_K_J_per_g_K": 0.29, "mean_on_site_force_constant_N_per_m": {"K": 18, "Sn": 58, "Br": 44}, "rms_displacement_along_one_axis_at_298_K_Å": null, "rms_displacement_along_one_axis_at_0_K_Å": null, "rms_displacement_by_axis_at_298_K_Å": null}, "structure": {"cell": {"a": 8.284, "c": 14.345}, "sites": [["K", "4a", 0, 0, 0.25], ["Sn", "8h", 0.1746, 0.6746, 0], ["Br", "4c", 0, 0, 0], ["Br", "16l", 0.162, 0.662, 0.3609]], "relaxed_in": "r²SCAN+rVV10", "starting_structure": "a calculated one from the Materials Project"}, "ground_state": {"method": "r²SCAN+rVV10", "program": "dft", "energy_above_hull_meV_per_atom": 0, "magnetic_order": "none"}, "notes_on_the_results": {"notes": ["The zone's boundary is listed only where a wave doubles the cell. The softest mode there has 94% of its kinetic energy on Sn, and moves the atoms mostly perpendicular to c. Sn moves furthest.", "The spectrum has no gap wider than 6 cm⁻¹.", "A mode at Γ or on the zone's boundary is too soft, beside the calculation's noise, to be sure of its frequency or that it's real, so the displacements are unsettled and may be far off, and the sums at 50 to 200 K are less sure than the rest."]}, "run_times": {"this_property": ["r²SCAN+rVV10 single point (16 atoms, 4×4×4 k-mesh): 19 s on 4 vCPUs (AMD EPYC).", "r²SCAN+rVV10 single point, 35 runs: from 11 s (16 atoms, 4×4×4 k-mesh) to 39 s (32 atoms, 32 k-points) on 16 vCPUs (AMD EPYC), summing to 15 min.", "r²SCAN DFPT permittivity and Born charges with their ground state (16 atoms, 32 k-points, further k-points of its own for the field's response): 17 s on 16 vCPUs (AMD EPYC).", "phonopy, phonon spectrum and thermal properties from given force constants (16 atoms): 3 s on 4 vCPUs (AMD EPYC).", "phonopy, phonon density of states from given force constants (16 atoms): 3 s on 4 vCPUs (AMD EPYC).", "phonopy, phonon dispersion from given force constants (16 atoms): 3 s on 4 vCPUs (AMD EPYC).", "Together these used 4.2 vCPU-hours."]}}